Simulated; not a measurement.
{"formula": "AgAuTeSe3", "space_group": "P2_1/m", "property": "point defect", "of": {"defect": "Te vacancy"}, "method": {"name": "r²SCAN+rVV10 supercell at one k-point, searched from several starting structures in PBEsol, corrected for its size, and set against HSE06's band edges", "program": "VASP 6.6.1, with our DFT code for the band edges and the permittivity, and pydefect 0.10.1 for the correction", "known_error": "This sort of defect wasn't checked systematically, but donors' levels deeper than 0.1 eV were 0.4 eV from measured ones on average, and anion vacancies' 0.6 eV; formation energies were 0.5 eV off for Schottky and Frenkel pairs, nearly all in halides, and a like calculation of neutral oxygen vacancies was 0.8 eV off; those tests had no host whose gap r²SCAN closes."}, "notes": ["Charges from −2 to −4 were calculated, in a supercell of 48 atoms whose images lie 11.6 Å apart. There, at one mean-value k-point, away from Γ, VASP relaxed nine defect structures with PBEsol, and then, with r²SCAN+rVV10, the best at each charge that the defect held. A relaxation stops, often at its first step in the second functional, once it is predicted to gain under 4 meV more in the first or 8 meV in the second, and that gain is counted. One that runs out of steps may have up to 50 meV left. The size correction (after Kumagai and Oba) uses a static permittivity of 11 to 28 by axis, from our DFT code's perturbation theory with r²SCAN. That functional gives this crystal next to no gap, so the permittivity is a rough one, from a coarse k-mesh that avoids the points of high symmetry, and with the response to a field in HSE06.", "The remaining notes are on the crystal's structure and ground state.", "r²SCAN+rVV10 puts Cu's and Ag's filled d levels too high, so such a compound's gap is typically 0.6 to 1.1 eV too narrow, and can close."], "caution": "Some of these results are doubtful; see the notes after them.", "values": {"host_band_gap_eV": 0.22, "stable_charges": null, "transition_levels": [{"charges": "0/-1", "above_valence_band_eV": null, "below_conduction_band_eV": null}, {"charges": "-1/-2", "above_valence_band_eV": null, "below_conduction_band_eV": null}], "formation_energy_with_fermi_level_at_valence_band_top_eV": {"0": null, "-1": null, "-2": 2.46, "-3": 3.15, "-4": 3.89}, "formation_energy_with_fermi_level_in_mid_gap_eV": null, "growth_for_these_energies": {"favours_the_defect": "most", "chemical_potentials_from_elements_at_0_K_eV": {"Te": -0.1}, "in_equilibrium_with": ["the phases into which the crystal would decompose, in its place", "solid AgSe₂ (structure by analogy)", "solid Ag₂Se from the Materials Project", "solid AgAuSe₄ (structure by analogy)", "solid Au₃Te₆Se₄ from OQMD"]}}, "structure": {"cell": {"a": 4.437, "b": 7.856, "c": 8.646, "beta": 96.69}, "sites": [["Ag", "2e", 0.4893, 0.25, 0.6482], ["Au", "2a", 0, 0, 0], ["Te", "2e", 0.3828, 0.25, 0.9502], ["Se", "2e", 0.3977, 0.25, 0.35], ["Se", "4f", 0.0628, 0.0102, 0.2923]], "relaxed_in": "r²SCAN+rVV10", "starting_structure": "a calculated one, made by putting other elements into a structure from the Materials Project or the Crystallography Open Database and relaxing it with the learned potential PET-OMat"}, "ground_state": {"method": "r²SCAN+rVV10", "program": "our DFT code", "energy_above_hull_meV_per_atom": 36, "magnetic_order": "none"}, "notes_on_the_results": {"notes": ["Aligned by the mean electrostatic potential, HSE06's valence-band top lies 0.25 eV below r²SCAN+rVV10's, and its conduction-band bottom 0.07 eV above r²SCAN+rVV10's, whose bands overlap by 0.10 eV with the supercell's settings. Since its bands meet or nearly do, r²SCAN+rVV10's edges needn't be the same states as HSE06's, so whatever rests on them is rough. Spin–orbit coupling is left out, and may narrow that gap by up to a few tenths of an eV. Unless it is said below, a deep level stays put while those edges move, so its depth changes by that edge's shift.", "At a charge of −2, its 2 nearest Au (at first 2.66 Å away) move about 0.3 Å inwards, and its nearest Ag (at first 2.71 Å away) moves about 0.25 Å inwards.", "These energies put the crystal 36 meV per atom above its competing phases of other formulas, so it is taken as level with them, which narrows the chemical potentials' range or fixes them.", "No run was made at a charge of 0 and −1, so a deeper state there isn't ruled out. No run was made at a positive charge, since the search stops where PBEsol shows no level of the defect's own for more holes, so such a state isn't ruled out.", "A separate search, for the crystal's doping limits, found this defect lower, with a formation energy at the valence-band top of 1.95 eV at a charge of −1. So which charges are stable isn't settled, nor is any level or energy that this undercuts.", "These numbers aren't settled, and are only for information. The charges that came out stable are 0, −1 and −2. With the Fermi level at the valence-band top, the formation energy came out at 2.37 eV at a charge of 0 and 2.39 eV at −1. Counted from the valence-band top, the runs put the level (0/−1) at 0.02 eV and the level (−1/−2) at 0.07 eV. In mid-gap the formation energy came out at 2.23 eV.", "The size correction reaches 2.5 eV, so the energy at a charge of −3 and −4 is less sure. With so narrow a gap in r²SCAN the bands are far from parabolic, so the band mass is rough, and so is a shallow level's depth."]}, "run_times": {"this_property": ["Our DFT code, r²SCAN single point, 2 runs (12 atoms): 9 s (45 k-points) and 44 s (300 k-points) on 4 vCPUs (Intel Xeon 6975P-C).", "Our DFT code, r²SCAN single point with band energies, 3 runs (12 atoms): from 22 s (160 k-points, bands at 10 k-points) to 40 s (160 k-points, bands at 248 k-points) on 4 vCPUs, summing to 85 s.", "Our DFT code, HSE06 single point with band energies (12 atoms, 54 k-points, bands at 7 k-points): 5.2 min on 16 vCPUs (Intel Xeon Platinum 8488C).", "Our DFT code, HSE06 single point (12 atoms, 54 k-points): 3.8 min on 16 vCPUs (AMD EPYC).", "Our DFT code, r²SCAN DFPT permittivity and Born charges with their ground state, stopped by an error (12 atoms, 45 k-points): 8.2 min on 16 vCPUs (Intel Xeon).", "Our DFT code, HSE06 DFPT permittivity and Born charges with their ground state (12 atoms, 45 k-points): 31 min on 32 vCPUs (AMD EPYC).", "Our DFT code, r²SCAN DFPT Γ-point phonons with their ground state (12 atoms, 45 k-points): 69 min on 4 vCPUs (Intel Xeon 6975P-C).", "pydefect, finite-size charge corrections, 12 runs: 2 to 3 s each on 4 vCPUs (AMD EPYC), summing to 26 s.", "Its runs, timed or not, include those on the perfect crystal, and any on an element, but not those behind its hull of competing phases."]}}